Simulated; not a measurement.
{"formula": "Zr6Fe2Pd", "space_group": "Immm", "property": "relaxed structure and formation energy", "method": {"name": "r²SCAN", "program": "dft", "known_error": "On magnetic metals in our tests, it missed measured formation enthalpies by 0.08 eV per atom and volumes by 2% on average. Its competing phases and elements may have used any of our builds. Put on one zero, their energies agreed within 0.13 meV per atom in nine of ten, but about one magnetic run in fifty ended in another state."}, "notes": ["A learned potential took the relaxation's first steps, and DFT finished it. No distortion of lower symmetry was looked for, except any that an order of spins or orbitals brings, so the crystal may be unstable against one.", "The hull is built from a list of measured and predicted phases of these elements, in the same method. Most of those were relaxed by a learned potential and then loosely by DFT, which in a few left the potential's cell as it was.", "In our tests the cohesive energies of 22 transition metals missed by 0.4 eV per atom on average, and a compound carries its elements' errors in proportion.", "The states at the Fermi level are averaged over about 0.1 eV.", "A label such as Zr1 counts that element's sites, in the structure's order.", "The formation energy is relative to ω-Zr (lower in r²SCAN than its usual form), ferromagnetic bcc Fe and fcc Pd (ferromagnetic in r²SCAN, unlike the real metal; the moments lower that metal by about 10 meV per Pd atom).", "Our list of phases has no other structure of this formula, so none was compared.", "r²SCAN puts the magnetic metals Cr, Fe and Co too low in energy beside many of their compounds, so one that has been made can seem unstable, most of all where that element is among its competing phases. In our tests, the formation energies of CoSb, Co₂P, Zr₂Co, HfCo₂, FeGe, FeSi and Cr₃Si lay about 0.1 to 0.2 eV per atom above measured ones, but those of Pt's alloys with Cr or Fe (CrPt₃, FePt, FePt₃ and Fe₃Pt) lay about as far below.", "r²SCAN can give a metal moments that are too large, or that the real one lacks, and can choose the wrong order."], "caution": "Some of these results are doubtful; see the notes after them.", "values": {"formation_energy_eV_per_atom": -0.106, "energy_above_hull_meV_per_atom": 124, "cohesive_energy_eV_per_atom": 5.39, "band_gap_eV": 0.0, "states_at_fermi_level_per_eV_per_atom": 0.91, "unenhanced_sommerfeld_coefficient_mJ_per_K2_per_mol_of_atoms": 2.14, "density_g_per_cm3": 7.23, "volume_Å3_per_atom": 19.54, "magnetic_order": "ferromagnetic", "kind_of_order_is_decided_in_this_method": false, "net_moment_μB_per_formula_unit": 0.67, "dimensions_of_bonding": 3, "is_polar": false, "nearest_neighbours_Å": {"Fe–Fe": 2.18, "Zr–Fe": 2.55, "Zr–Pd": 2.8}, "neighbours": {"Zr1": "2 Fe at 2.55 and 2.98 Å, 2 Pd at 2.80 and 2.95 Å and 9 Zr at 3.22 to 3.45 Å", "Zr2": "3 Fe (1 at 2.55 and 2 at 2.71 Å), 1 Pd at 3.10 Å and 10 Zr at 3.18 to 3.44 Å", "Zr3": "3 Fe (2 at 2.74 and 1 at 2.79 Å), 2 Pd at 2.95 and 3.35 Å and 10 Zr at 3.22 to 3.79 Å", "Fe1": "8 Zr (2 at 2.55, 4 at 2.71 and 2 at 2.79 Å), 1 Fe at 2.81 Å and 1 Pd at 3.00 Å", "Fe2": "1 Fe at 2.18 Å and 8 Zr (2 at 2.55, 4 at 2.74 and 2 at 2.98 Å)", "Pd1": "12 Zr (4 at 2.95, 4 at 3.10 and 4 at 3.35 Å) [icosahedron]", "Pd2": "8 Zr (4 at 2.80 and 4 at 2.95 Å) and 2 Fe at 3.00 Å"}, "lowest_mixture_of_other_formulas": [{"formula": "ZrFe2", "space_group": "Fd-3m", "share_of_atoms": 0.333, "formation_energy_eV_per_atom": -0.199, "structure_is_from": "the Materials Project"}, {"formula": "Zr2Pd", "space_group": "I4/mmm", "share_of_atoms": 0.333, "formation_energy_eV_per_atom": -0.49, "structure_is_from": "the Materials Project"}, {"formula": "Zr", "share_of_atoms": 0.333}], "energy_above_that_mixture_meV_per_atom": 124}, "structure": {"cell": {"a": 8.674, "b": 8.816, "c": 9.197}, "sites": [["Zr", "8l", 0, 0.3043, 0.2404], ["Zr", "8m", 0.1936, 0, 0.1729], ["Zr", "8n", 0.2815, 0.313, 0], ["Fe", "4g", 0, 0.1596, 0], ["Fe", "4i", 0, 0, 0.3816], ["Pd", "2b", 0, 0.5, 0.5], ["Pd", "2d", 0.5, 0, 0.5]], "relaxed_in": "r²SCAN", "before_relaxation": {"source": "a calculated one from the Alexandria database", "space_group": "Immm", "cell": {"a": 8.337, "b": 8.806, "c": 9.582}, "sites": [["Zr", "8l", 0, 0.2959, 0.2261], ["Zr", "8m", 0.2019, 0, 0.1705], ["Zr", "8n", 0.3013, 0.3163, 0], ["Fe", "4g", 0, 0.1597, 0], ["Fe", "4i", 0, 0, 0.3629], ["Pd", "2b", 0, 0.5, 0.5], ["Pd", "2d", 0.5, 0, 0.5]]}}, "notes_on_the_results": {"notes": ["The magnetic order is undecided, since the lowest states are too close to rank with confidence."]}, "run_times": {"relaxation_and_ground_state": ["The learned potential PET-OMat, first guess at the structure, which DFT may not use (18 atoms): 11 s on 4 vCPUs (AMD EPYC).", "r²SCAN single point, 2 runs (18 atoms): 48 s (96 k-points, light settings) and 51 s (3×3×3 k-mesh, spin-polarised) on 4 vCPUs (Intel Xeon).", "r²SCAN single point, 28 runs: from 11 s (18 atoms, 256 k-points) to 2.6 min (36 atoms, 48 k-points, spin-polarised, light settings) on 16 vCPUs, summing to 29 min.", "r²SCAN relaxation, 4 runs: from 23 s (18 atoms, 108 k-points, 7 steps) to 2.9 min (36 atoms, 54 k-points, spin-polarised, 6 steps) on 16 vCPUs (Intel Xeon), summing to 6.9 min.", "r²SCAN single point, 3 runs (18 atoms, 96 k-points, spin-polarised, light settings): 41 s to 3.9 min each on 16 vCPUs (Intel Xeon), summing to 5.5 min.", "r²SCAN single point with band energies (18 atoms, 256 k-points, bands at 153 k-points, spin-polarised): 3.1 min on 16 vCPUs (Intel Xeon).", "Together these used 12 vCPU-hours."]}}